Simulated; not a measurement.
{"material": "amorphous SiO₂/largely crystalline HfO₂ with an oxide layer of 50% Pb and 50% Sr", "family": "dipole layers between amorphous silica and largely crystalline hafnia", "design": {"dopant": "Sr", "codopant": "Pb", "share": 50}, "added_cations_1e14_per_cm2": {"Pb": 3.63, "Sr": 3.63}, "method": "Learned potentials made this structure. NEP89 quenched the two films, and PET-MAD relaxed them, and then, with every mass set to 25 u, melted the middle of the stack at 5000 K, held it at 3200 K for 4.5 ps, cooled it to 1400 K in 9 ps and then to 100 K, and relaxed it. r²SCAN at 500 eV (PAW, Γ point, dipole correction) then relaxed it for up to 12 steps, towards 0.12 eV/Å. Atoms tagged 0 stayed where the potentials put them, and those tagged 2 moved as one body. The undoped stacks' and crystalline oxides' values were calculated beforehand in the DFT code, with the same PAW files. A threshold shift is the vacuum step of a blank, which is the same stack with a layer of HfO₂, less this stack's.", "check_against_measurements": "This method missed its check: for six elements, differences between mean shifts were 0.32 V off, where 0.25 was allowed and predicting no change gives 0.44. That supports a large change's direction, and not its size. The other quantities are unchecked. No measured shift was compared for Pb. Measured with Sr alone, in other stacks: the most negative of five caps of unknown dose (Kirsch et al., Applied Physics Letters, 2008), whose shifts were 0.25 to 0.6 V in size (Sivasubramani et al., VLSI Symposium 2007).", "limits": "There is no silicon channel, gate metal or fixed charge, and the layer was put at the interface by hand. The potentials have no explicit long-range electrostatics. PET-MAD's energies favour large dipoles more than r²SCAN's do, so it probably exaggerates differences between layers. The slab's free faces can set its gap. The melt's height is fixed by an assumed volume for each oxide, which the added thickness mostly repeats.", "note": "This is one small glass. Its step scatters from glass to glass by 0.6 to 1.2 V, depending on the layer, so only the mean of many is a prediction. A state's shares are as the DFT code divides it among the atoms, and another division would give other shares.", "zero_of_the_shifts": "The blank only adds HfO₂ to HfO₂, which should shift nothing, yet its vacuum step lies 0.26 ± 0.05 V from that of the stack with no layer, for an unknown cause. So the zero of these shifts is unsure by about that much, and those from the blank were mostly more negative than the measured ones.", "threshold_shift_of_all_cells_V": {"mean": -1.064, "standard_error": 0.081, "cells": 126, "mean_from_the_stack_with_no_layer": -0.791}, "r2SCAN": {"vacuum_step_hafnia_less_silica_eV": -0.157, "slab_gap_eV": 3.064, "highest_filled_state_shares": {"Si": 0.01, "O": 0.75, "Hf": 0.03, "Pb": 0.2, "Sr": 0.01}, "lowest_empty_state_shares": {"Si": 0.02, "O": 0.35, "Hf": 0.0, "Pb": 0.58, "Sr": 0.05}, "threshold_shift_V": -1.865, "largest_force_left_eV_per_angstrom": 0.175, "dopants": {"Pb": {"effective_coordination_number": 3.31, "oxygen_bond_angstrom": 2.342, "share_of_its_oxygens_on_Si": 0.5, "share_of_its_oxygens_on_Hf": 0.5}, "Sr": {"effective_coordination_number": 4.74, "oxygen_bond_angstrom": 2.505, "share_of_its_oxygens_on_Si": 0.75, "share_of_its_oxygens_on_Hf": 0.3}}, "Si_O_Si_bridges": 42, "oxygens_on_one_Si": 12, "O_O_bonds": 0}, "structure_from_the_learned_potentials": {"cell_angstrom": [10.5, 10.5, 30.0], "elements": "Si O Si O Si O Si Si O O O Si O Si O O O Si O O O O Si O Si O O O O Si O O O O O O Si Si Si Si Si O O O O O Si O O O O O O O O O Si O O O Si Si O O O Si O Si O O Si Si O O Hf Hf O O Hf O Hf O O O O Hf Hf O Hf O Hf O O Hf O O O O O Hf O Hf O O O O Hf O O O O Hf O O Hf O O Hf Hf O O Hf O Hf Hf O Hf O O O Hf O O O Hf O O O O O O Hf Hf O O Pb O O Pb Sr Pb O Sr Sr Sr Pb O O O O", "tags": "0101000011111101111111011001100100101110100001111000001000010100110100101212211221211221122211122111212111112212111122111222121212212212221212221111111111111111", "positions_angstrom": [[3.743, 9.258, 7.571], [4.024, 1.46, 11.235], [0.996, 9.025, 6.729], [6.239, 2.536, 10.998], [5.669, 6.847, 7.737], [3.729, 0.395, 7.784], [1.188, 6.043, 6.41], [9.689, 3.949, 6.178], [0.036, 9.705, 14.779], [3.326, 7.188, 12.421], [7.769, 3.915, 12.618], [8.707, 1.387, 9.588], [1.467, 7.709, 10.651], [0.814, 3.986, 11.612], [6.398, 7.084, 9.162], [8.78, 7.665, 14.518], [7.346, 8.495, 17.081], [8.9, 3.073, 13.48], [0.248, 4.541, 10.195], [8.854, 0.231, 10.674], [8.685, 3.222, 15.031], [4.156, 4.153, 10.988], [3.985, 4.706, 6.531], [8.619, 1.492, 13.067], [4.375, 1.065, 12.889], [5.349, 4.508, 5.605], [6.988, 3.467, 7.439], [8.729, 2.817, 10.362], [2.77, 0.641, 13.046], [10.188, 5.199, 8.844], [9.614, 4.097, 7.806], [0.416, 0.696, 12.267], [8.946, 6.193, 9.128], [3.477, 3.138, 6.77], [1.641, 5.338, 12.121], [4.702, 2.614, 8.851], [4.165, 5.843, 16.908], [9.949, 8.532, 13.863], [4.719, 2.734, 10.484], [4.295, 1.884, 7.467], [7.456, 3.563, 11.075], [2.595, 9.152, 6.421], [4.532, 5.652, 7.781], [8.241, 4.316, 5.473], [0.747, 9.041, 8.34], [1.722, 2.654, 11.35], [1.756, 7.041, 12.185], [7.627, 7.212, 11.41], [9.06, 9.375, 12.738], [8.18, 1.117, 6.435], [0.695, 7.567, 6.062], [9.844, 1.242, 8.444], [0.072, 10.287, 6.241], [0.232, 5.026, 5.592], [1.919, 10.417, 10.43], [2.716, 5.594, 6.006], [6.854, 4.629, 6.287], [5.634, 1.477, 6.654], [7.288, 1.22, 8.845], [3.694, 5.681, 18.521], [9.772, 1.103, 6.793], [9.379, 0.359, 12.203], [5.046, 8.304, 7.234], [3.22, 8.6, 8.964], [7.036, 4.883, 10.266], [7.622, 6.402, 10.085], [6.85, 6.189, 6.797], [1.742, 9.003, 9.669], [0.929, 5.877, 8.021], [10.278, 2.436, 5.994], [1.898, 1.015, 11.706], [7.044, 1.832, 7.349], [5.492, 4.856, 16.945], [3.1, 2.98, 22.514], [5.66, 1.335, 18.866], [1.852, 6.472, 24.101], [5.955, 4.727, 24.525], [9.228, 6.476, 18.968], [3.211, 10.026, 20.329], [0.705, 4.723, 24.527], [1.852, 2.975, 24.101], [1.864, 1.208, 20.406], [8.35, 2.974, 22.515], [7.05, 1.154, 20.316], [6.878, 3.106, 18.703], [9.764, 8.222, 22.997], [7.102, 2.975, 24.101], [3.902, 8.129, 20.784], [2.94, 2.93, 20.313], [0.707, 8.223, 24.521], [4.514, 8.227, 22.996], [5.629, 9.976, 22.711], [0.574, 0.886, 17.149], [5.581, 4.597, 19.079], [10.417, 8.223, 17.075], [0.707, 1.225, 24.524], [8.349, 6.478, 22.514], [9.558, 1.278, 20.902], [1.642, 9.475, 19.209], [5.838, 8.31, 18.192], [3.148, 4.728, 24.473], [7.885, 6.612, 20.397], [0.378, 6.471, 22.711], [1.283, 6.73, 19.51], [0.268, 5.079, 17.25], [1.576, 3.099, 18.69], [8.261, 10.056, 20.489], [6.986, 8.572, 20.059], [0.38, 2.975, 22.71], [3.098, 9.974, 22.513], [9.45, 10.133, 18.896], [9.764, 4.723, 22.998], [4.348, 4.686, 20.825], [7.02, 4.745, 20.606], [0.34, 1.336, 19.058], [3.137, 5.254, 15.813], [8.399, 1.228, 24.472], [1.851, 9.973, 24.098], [0.055, 8.248, 19.018], [9.591, 2.979, 18.936], [4.645, 9.984, 18.828], [9.765, 1.225, 22.997], [5.956, 1.225, 24.526], [7.1, 6.476, 24.1], [8.192, 3.031, 20.362], [3.149, 8.225, 24.471], [3.003, 6.277, 20.381], [3.148, 1.227, 24.466], [6.307, 6.501, 18.996], [8.396, 4.726, 24.469], [4.514, 4.726, 22.997], [9.512, 4.698, 20.886], [8.4, 8.226, 24.473], [8.348, 9.976, 22.515], [0.283, 4.793, 19.234], [5.628, 2.975, 22.712], [3.099, 6.475, 22.514], [5.957, 8.228, 24.524], [1.806, 4.609, 20.673], [0.376, 9.974, 22.711], [4.311, 2.865, 18.785], [4.516, 1.225, 22.995], [7.102, 9.975, 24.102], [5.628, 6.477, 22.71], [4.593, 7.412, 16.846], [1.424, 3.554, 16.31], [9.466, 8.265, 20.881], [4.337, 1.239, 20.844], [8.811, 6.474, 16.512], [6.746, 8.468, 13.174], [3.977, 4.597, 13.426], [0.651, 7.638, 13.179], [8.772, 10.349, 16.497], [3.983, 6.363, 10.27], [6.425, 2.873, 15.81], [1.666, 9.62, 16.253], [6.475, 0.903, 17.16], [5.434, 10.424, 13.099], [4.65, 2.436, 13.765], [10.311, 3.623, 12.828]]}, "structure_after_r2SCAN": {"cell_angstrom": [10.5, 10.5, 30.0], "elements": "Si O Si O Si O Si Si O O O Si O Si O O O Si O O O O Si O Si O O O O Si O O O O O O Si Si Si Si Si O O O O O Si O O O O O O O O O Si O O O Si Si O O O Si O Si O O Si Si O O Hf Hf O O Hf O Hf O O O O Hf Hf O Hf O Hf O O Hf O O O O O Hf O Hf O O O O Hf O O O O Hf O O Hf O O Hf Hf O O Hf O Hf Hf O Hf O O O Hf O O O Hf O O O O O O Hf Hf O O Pb O O Pb Sr Pb O Sr Sr Sr Pb O O O O", "tags": "0101000011111101111111011001100100101110100001111000001000010100110100101212211221211221122211122111212111112212111122111222121212212212221212221111111111111111", "positions_angstrom": [[3.743, 9.258, 7.571], [4.223, 1.253, 11.143], [0.996, 9.025, 6.729], [6.306, 2.517, 10.984], [5.669, 6.847, 7.737], [3.729, 0.395, 7.784], [1.188, 6.043, 6.41], [9.689, 3.949, 6.178], [0.29, 9.126, 14.662], [3.178, 7.196, 12.451], [7.846, 3.949, 12.544], [8.711, 1.356, 9.594], [1.467, 7.531, 10.518], [0.864, 3.859, 11.53], [6.398, 7.084, 9.162], [8.7, 7.474, 14.546], [7.817, 7.512, 17.375], [8.933, 3.053, 13.403], [0.245, 4.47, 10.155], [8.88, 0.197, 10.686], [8.698, 3.171, 14.947], [4.144, 3.992, 11.038], [3.985, 4.706, 6.531], [8.526, 1.468, 13.03], [4.396, 0.911, 12.785], [5.349, 4.508, 5.605], [6.988, 3.467, 7.439], [8.763, 2.796, 10.335], [2.782, 0.56, 12.946], [10.188, 5.199, 8.844], [9.614, 4.097, 7.806], [0.337, 0.573, 12.428], [8.946, 6.193, 9.128], [3.477, 3.138, 6.77], [1.746, 5.169, 11.99], [4.702, 2.614, 8.851], [4.656, 4.74, 16.822], [9.868, 8.208, 13.742], [4.768, 2.631, 10.488], [4.295, 1.884, 7.467], [7.494, 3.563, 11.02], [2.595, 9.152, 6.421], [4.532, 5.652, 7.781], [8.241, 4.316, 5.473], [0.747, 9.041, 8.34], [1.651, 2.449, 11.234], [1.678, 6.851, 12.061], [7.554, 7.152, 11.442], [8.947, 9.307, 12.848], [8.18, 1.117, 6.435], [0.695, 7.567, 6.062], [9.844, 1.242, 8.444], [0.072, 10.287, 6.241], [0.232, 5.026, 5.592], [1.796, 10.265, 10.493], [2.716, 5.594, 6.006], [6.854, 4.629, 6.287], [5.634, 1.477, 6.654], [7.288, 1.22, 8.845], [4.2, 4.557, 18.415], [9.772, 1.103, 6.793], [9.292, 0.264, 12.255], [5.046, 8.304, 7.234], [3.22, 8.6, 8.964], [7.025, 4.869, 10.211], [7.614, 6.395, 10.081], [6.85, 6.189, 6.797], [1.73, 8.891, 9.655], [0.929, 5.877, 8.021], [10.278, 2.436, 5.994], [1.751, 0.862, 11.734], [7.044, 1.832, 7.349], [5.876, 3.643, 16.793], [3.586, 1.75, 22.377], [6.129, 0.16, 18.568], [2.338, 5.241, 23.963], [6.441, 3.496, 24.387], [9.736, 5.272, 18.741], [3.715, 8.835, 20.211], [1.191, 3.492, 24.39], [2.338, 1.744, 23.963], [2.35, 0.003, 20.334], [8.836, 1.743, 22.377], [7.552, -0.166, 19.976], [7.356, 1.89, 18.572], [10.25, 6.992, 22.859], [7.588, 1.744, 23.964], [4.398, 6.91, 20.612], [3.435, 1.724, 20.201], [1.194, 6.992, 24.384], [5.0, 6.996, 22.859], [6.115, 8.745, 22.574], [1.051, -0.2, 17.069], [6.065, 3.373, 18.95], [10.98, 7.148, 16.87], [1.193, -0.006, 24.386], [8.835, 5.247, 22.377], [10.002, 0.03, 20.78], [2.14, 8.302, 19.089], [6.276, 7.061, 18.291], [3.634, 3.497, 24.335], [8.428, 5.296, 20.266], [0.864, 5.24, 22.574], [1.775, 5.513, 19.318], [0.7, 3.784, 17.069], [2.061, 1.888, 18.595], [8.72, 8.744, 20.358], [7.428, 7.222, 20.172], [0.866, 1.744, 22.573], [3.584, 8.743, 22.376], [9.975, 8.906, 18.804], [10.251, 3.492, 22.86], [4.811, 3.467, 20.676], [7.479, 3.467, 20.51], [0.824, 0.102, 19.011], [3.55, 4.32, 15.708], [8.885, -0.003, 24.335], [2.337, 8.742, 23.96], [0.578, 7.054, 18.841], [10.072, 1.743, 18.843], [5.151, 8.804, 18.711], [10.251, -0.006, 22.859], [6.442, -0.006, 24.389], [7.586, 5.245, 23.962], [8.64, 1.756, 20.224], [3.635, 6.994, 24.334], [3.45, 5.063, 20.268], [3.634, -0.004, 24.328], [6.9, 5.205, 18.833], [8.882, 3.495, 24.332], [5.0, 3.495, 22.86], [9.961, 3.533, 20.715], [8.886, 6.995, 24.335], [8.834, 8.746, 22.378], [0.751, 3.584, 19.082], [6.114, 1.744, 22.575], [3.585, 5.244, 22.377], [6.443, 6.997, 24.386], [2.262, 3.401, 20.546], [0.862, 8.743, 22.573], [4.765, 1.655, 18.626], [5.002, -0.006, 22.858], [7.588, 8.744, 23.964], [6.114, 5.246, 22.572], [5.173, 6.272, 16.729], [1.984, 2.252, 16.277], [10.006, 7.013, 20.717], [4.828, 0.043, 20.712], [9.379, 5.406, 16.348], [6.67, 8.242, 13.355], [4.409, 4.435, 13.59], [0.33, 7.237, 12.844], [9.1, 9.27, 16.536], [4.146, 6.24, 10.454], [6.647, 1.822, 15.346], [2.005, 8.62, 15.973], [6.795, -0.114, 16.768], [5.434, 10.296, 13.206], [4.712, 2.268, 13.661], [10.364, 3.516, 12.76]]}, "run_times": ["melt and quench of 2 cells with the learned potential PET-MAD, 64 runs (160 atoms): 3,573 to 6,079 s each on 4 vCPUs (AMD EPYC, Intel Xeon).", "r²SCAN relaxation, 128 runs (160 atoms): 104 to 586 s each on 16 vCPUs (AMD EPYC, Intel Xeon).", "HSE06 single point, 4 runs (160 atoms): 405 to 635 s each on 16 vCPUs (AMD EPYC)."]}